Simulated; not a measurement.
{"formula": "Zn2MnS3", "space_group": "Cc", "property": "refractive index and optical absorption", "method": {"name": "r²SCAN by independent particles, moved to HSE06's gap, without excitons, local fields, phonons or spin–orbit coupling", "program": "dft", "known_error": "We have no test on magnets, and in our tests on 54 other crystals with direct gaps over 1.2 eV, it missed the refractive index measured below the gap by 3% on average."}, "notes": ["In a magnet one shift for all transitions is crude, and those within an ion's own shell, which colour many such crystals, are missing.", "The onsets share the error of HSE06's gap. In our tests on eight chalcogenides of divalent manganese, HSE06 missed the measured gap by 0.3 eV on average, and was about 1 eV too narrow in the one oxide.", "The remaining notes are on the crystal's structure and ground state.", "r²SCAN can choose the wrong magnetic order, or give one to a crystal that really has none."], "caution": "The crystal's structure or ground state is in some doubt; see the notes after the results.", "structure": {"cell": {"a": 6.68, "b": 11.579, "c": 6.645, "beta": 109.29}, "sites": [["Zn", "4a", 0.0001, 0.0836, -0.0002], ["Zn", "4a", 0, 0.2475, 0.5], ["Mn", "4a", 0.501, 0.083, 0.4997], ["S", "4a", 0.1185, 0.0822, 0.3723], ["S", "4a", 0.1286, 0.2463, 0.8732], ["S", "4a", 0.1298, 0.412, 0.3804]], "relaxed_in": "r²SCAN", "starting_structure": "a calculated one from the Alexandria database"}, "values": {"refractive_index_at_long_wavelengths": 2.3, "electronic_permittivity": 5.27, "refractive_index_at_589_nm": 2.4, "refractive_index_at_589_nm_by_polarisation": {"at 9° from a": 2.39, "at 4° from b": 2.4, "nearly perpendicular to the ab plane": 2.41}, "birefringence_at_long_wavelengths": 0.019, "birefringence_at_589_nm": 0.027, "abbe_number": 17, "onset_of_direct_absorption_at_1_per_μm_eV": 3.51, "onset_above_band_gap_eV": 0.05, "onset_of_direct_absorption_at_10_per_μm_eV": 3.93, "direct_absorption_at_589_nm_per_μm": 0, "efficiency_of_an_ideal_solar_cell_0.5_μm_thick_by_direct_absorption_percent": 1.2}, "ground_state": {"method": "r²SCAN", "program": "dft", "energy_above_hull_meV_per_atom": 13, "magnetic_order": "antiferromagnetic"}, "notes_on_the_results": {"notes": ["Every transition is moved up by 0.76 eV, which makes the least direct gap 3.46 eV, as in HSE06. That is also its band gap.", "The transition across r²SCAN's least direct gap is allowed: its Kane energy 2|p|²/m is 1.93 eV, as a mean over polarisations. Another strong transition lies only 0.06 eV higher, and isn't counted.", "Some polarisation reaches 1 per μm at 3.48 eV, and at 3.56 eV all of them do, a spread of 0.08 eV. The first polarisation lies at 14° from a and the last at 26° from c, 88° apart.", "Up to 10 eV, the mean ε₂, smoothed by 0.1 eV, has peaks of 3.8 at 4.4 eV, 6.9 at 6.1 eV and 8.1 at 7.9 eV.", "The remaining notes are on the crystal's structure and ground state.", "Without a U, the gap in r²SCAN of a compound with moments on an open d shell can be several times too narrow."]}, "run_times": {"this_property": ["HSE06 single point with band energies (24 atoms, 18 k-points, bands at 9 k-points, spin-polarised): 2.6 min on 16 vCPUs (AMD EPYC).", "r²SCAN single point with independent-particle optics (24 atoms, 96 k-points, 24-point k-mesh for the optics, 227 bands, k·p interpolation between the k-points, spin-polarised): 2.6 min on 16 vCPUs (AMD EPYC).", "r²SCAN single point with independent-particle optics (24 atoms, 96 k-points, 1 k-point for the optics, 64 empty bands, spin-polarised): 3.2 min on 16 vCPUs (AMD EPYC).", "Together these used 2.2 vCPU-hours."]}}